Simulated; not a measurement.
{"formula": "LiNpBr6", "space_group": "R-3", "property": "refractive index and optical absorption", "method": {"name": "r²SCAN+rVV10 by independent particles, moved to HSE06's gap, without excitons, local fields, phonons or spin–orbit coupling", "program": "dft", "known_error": "We have no test on magnets, and in our tests on 54 other crystals with direct gaps over 1.2 eV, it missed the refractive index measured below the gap by 3% on average."}, "notes": ["Spin–orbit coupling, which is left out, splits a partly filled f shell, and may change the gap and this spectrum markedly.", "The onsets share the error of HSE06's gap. We have no test on such magnets, and in our tests on four magnetic dioxides of actinides HSE06 missed the measured gap by 0.3 eV on average.", "The remaining notes are on the crystal's structure and ground state.", "A partly filled 5f shell has several states in r²SCAN, and a calculation can end in one that is up to 0.1 eV per atom above the lowest, with another gap and another ranking of the magnetic orders.", "The ground state's moments on neptunium are the spins alone, without the orbital moments that spin–orbit coupling brings. The real moments on neptunium, and their order, may be quite different, or they may vanish.", "r²SCAN puts the filled 5f levels of neptunium too high and the empty ones too low, so the real gap may be much wider than r²SCAN's, as it was by 1.5 to 2 eV in our tests of three dioxides.", "With spin–orbit coupling a gap in r²SCAN+rVV10 is usually too narrow, so it needn't be nearer the real one than the gap without.", "r²SCAN+rVV10 can choose the wrong magnetic order, or give one to a crystal that really has none."], "caution": "Some of these results are doubtful; see the notes after them.", "values": {"refractive_index_at_long_wavelengths": 2.18, "electronic_permittivity": 4.74, "refractive_index_at_589_nm": 2.53, "refractive_index_at_589_nm_by_polarisation": {"across c": 2.49, "along c": 2.59}, "birefringence_at_long_wavelengths": 0.023, "birefringence_at_589_nm": 0.111, "abbe_number": null, "onset_of_direct_absorption_at_1_per_μm_eV": 2.01, "onset_above_band_gap_eV": 0.12, "onset_of_direct_absorption_at_10_per_μm_eV": 2.37, "direct_absorption_at_589_nm_per_μm": 1.2, "efficiency_of_an_ideal_solar_cell_0.5_μm_thick_by_direct_absorption_percent": 20.8}, "structure": {"cell": {"a": 6.668, "c": 18.672}, "sites": [["Li", "3a", 0, 0, 0], ["Np", "3b", 0, 0, 0.5], ["Br", "18f", 0.0076, 0.3389, 0.2505]], "relaxed_in": "r²SCAN+rVV10", "starting_structure": "a calculated one from the Open Quantum Materials Database"}, "ground_state": {"method": "r²SCAN+rVV10", "program": "dft", "energy_above_hull_meV_per_atom": 53, "magnetic_order": "antiferromagnetic"}, "notes_on_the_results": {"notes": ["Every transition is moved up by 1.04 eV, which makes the least direct gap 1.92 eV, as in HSE06. The band gap in HSE06 is 1.90 eV, and without phonons nothing is absorbed between the two.", "The transition across r²SCAN+rVV10's least direct gap is forbidden or nearly so: its Kane energy 2|p|²/m is under 0.01 eV. No transition at that point up to 3.0 eV higher has a mean Kane energy of 1 eV.", "Some polarisation reaches 1 per μm at 1.92 eV, and at 2.28 eV all of them do, a spread of 0.35 eV. By axis, it is first reached at 2.25 eV across c and 1.92 eV along c. In between, the strongest absorption falls back to 1.8 per μm, at 1.99 eV.", "Up to 9 eV, the mean ε₂, smoothed by 0.1 eV, has 6 peaks, of which the lowest in energy and the most prominent are 3.8 at 2.7 eV, 3.7 at 3.4 eV, 2.8 at 5.0 eV and 3.4 at 7.3 eV.", "Light of 589 nm lies above the direct gap, so the index there is the real part of a complex one, which we haven't tested and which can change fast with the wavelength. The mean index rises by 0.0886 from 656 to 486 nm, for an Abbe number of 17.3, which doesn't count, since the crystal absorbs at or near those wavelengths.", "Sunlight (AM1.5G) offers 17.1 mA/cm² above the band gap of 1.90 eV, of which a film 500 nm thick on a mirror, with no reflection at its front, absorbs 14.2. With only the radiative loss of a perfect absorber with that gap, a film's efficiency would be 20.8%. That is as uncertain as the absorption near the edge.", "The shift exceeds the gap that it corrects, so the strength of the absorption near the edge is uncertain. Where that absorption is strong, the index is uncertain too, even at long wavelengths. In a magnet one shift for all transitions is crude, and those within an ion's own shell, which colour many such crystals, are missing. With Np, spin–orbit coupling could lower the edge by anything from almost nothing to about 1.2 eV, and no value from this spectrum is corrected for that. If p, d or f levels of Np form a band edge, spin–orbit coupling mixes them, which can brighten a weak or forbidden transition, though not one that parity forbids, and can shrink the spread between polarisations. r²SCAN+rVV10 misplaces the f levels of Np, so the transitions from or to them are unreliable.", "The order of its spins splits polarisations that the given structure makes alike, so the spread of the onsets is unsure, and the birefringence may owe something to that order."]}, "run_times": {"this_property": ["HSE06 single point with band energies, 2 runs (16 atoms, 18 k-points, bands at 8 k-points, spin-polarised): 12 to 21 min each on 16 vCPUs (Intel Xeon).", "PBEsol+U single point, 2 runs (16 atoms, 8 k-points, spin-polarised): 20 s to 4.9 min each on 4 vCPUs (Intel Xeon).", "PBEsol+U search for the lowest filling of the orbitals (16 atoms, 8 k-points, spin-polarised, light settings): 2.7 min on 4 vCPUs (Intel Xeon).", "r²SCAN+rVV10 single point with independent-particle optics, 2 runs (16 atoms, 90 k-points, spin-polarised): 2.2 min (1 k-point for the optics, 50 empty bands) and 27 min (108 empty bands, k·p interpolation between the k-points) on 16 vCPUs (Intel Xeon).", "Together these used 17 vCPU-hours."]}}